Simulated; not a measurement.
{"material": "amorphous Si₅₈B₃₆Zr₆ oxide", "family": "silicate glasses and oxynitrides", "design": {"base": "Si", "second": "B", "second_percent": 36, "third": "Zr", "third_percent": 6, "fourth": null, "fourth_percent": 0, "nitrogen": 0}, "nominal_atomic_percent": {"B": 12.77, "O": 64.54, "Si": 20.57, "Zr": 2.13}, "method": "One cell of this glass, which learned potentials quenched from the melt and DFT then relaxed. One cell's values scatter about the glass's. Springs kept the hot anions from pairing. So fast a quench leaves more disorder than a real glass has, and the composition may really crystallise or unmix. VASP then calculated the cells in r²SCAN+rVV10 at one k-point, without spin. A cell counts as relaxed if no force is over 0.15 eV/Å. A learned potential proposes how the ions follow a strain or a field, and directions in which it slides are pinned. That can leave one cell's modulus a fifth too high. The moduli are Voigt's averages, an upper bound. Neighbours are counted within 1.32 times the cation's usual distance to its three nearest anions, and their means are over the cations. The mean bond length averages each kind of bond's median. The formation energy is from the elements' crystals and molecules, whose runs had their own cutoff and k-meshes, with no correction. The electrons' responses are plain r²SCAN's. The spectrum is of independent electrons on a finer mesh, with the empty bands raised by HSE06's shift. Tauc's line is fitted where α is 30,000 to 100,000 per cm, and no gap is given where it ends well below the cells' lowest transitions. The index is at 633 nm, from ε∞ in a finite field, with that spectrum's dispersion.", "check_against_measurements": {"summary": "Against measurements on dense films and bulk glasses of oxides and oxynitrides, this method's mean error, and its root-mean-square error in a change, were: density 1% low and 5% (45 cases); Young's modulus 18% low and 21% (29 cases); index 1% high and 3% (34 cases); dielectric constant κ 3% low and 37% (76 cases); Tauc gap 13% low and 23% (31 cases, and 1 with no value). Over amorphous materials of all sorts, they were 1% high and 2% for 50 bond lengths, and 1% high and 13% for 53 coordination numbers. No formation energy or thermal conductivity was compared.", "properties": {"density": {"bar": "met", "least_change_taken_as_resolved": "12%"}, "Young's modulus": {"bar": "missed, with an error in a change of 21% (23% among films), against a bar of 11% and 64% for predicting no change", "least_change_taken_as_resolved": "26%"}, "refractive index": {"bar": "missed, with an error in a change of 4.1% among films, against a bar of 3.5% and 19% for predicting no change", "least_change_taken_as_resolved": "7%"}, "dielectric constant κ": {"bar": "missed, with an error in a change of 37% (45% among films), against a bar of 15% and 90% for predicting no change", "least_change_taken_as_resolved": "57%"}, "Tauc gap": {"bar": "missed, with an error in a change of 23%, against a bar of 9% and 39% for predicting no change", "least_change_taken_as_resolved": "26%"}, "mean bond length": {"bar": "missed, with an error in a change of 2.7% among films, against a bar of 2% and 22% for predicting no change", "least_change_taken_as_resolved": "4%"}, "mean coordination number": {"bar": "missed, with an error in a change of 13% (15% among films), against a bar of 10% and 69% for predicting no change", "least_change_taken_as_resolved": "17%"}}}, "atoms_in_the_cell": {"B": 14, "O": 67, "Si": 21, "Zr": 2}, "density_g_per_cm3": 2.107, "youngs_modulus_gpa": 34.104, "mean_coordination": 3.676, "mean_bond_length_angstrom": 1.569, "formation_energy_ev_per_atom": -2.84, "static_dielectric_constant": 3.874, "refractive_index": 1.467, "bulk_modulus_gpa": 22.514, "shear_modulus_gpa": 13.669, "electronic_dielectric_constant": 2.127, "hse06_gap_between_levels_at_gamma_ev": 6.63, "failures": [], "structure_from_the_learned_potential": {"cubic_cell_side_angstrom": 11.577, "positions_angstrom": {"B": [[6.72, 10.649, 1.889], [2.473, 6.475, 3.53], [7.572, 7.696, 0.625], [5.386, 3.729, 5.224], [3.62, 8.62, 3.532], [4.784, 0.246, 6.991], [9.483, 6.582, 1.354], [8.383, 3.296, 1.906], [5.328, 10.721, 11.265], [7.029, 4.883, 9.97], [3.409, 1.745, 2.855], [6.162, 3.941, 2.904], [0.02, 0.429, 9.1], [4.419, 0.85, 9.56]], "O": [[4.054, 6.976, 10.775], [6.248, 7.702, 0.361], [2.151, 1.288, 2.558], [2.527, 5.292, 6.464], [10.168, 7.689, 1.791], [5.897, 5.052, 10.71], [5.578, 1.095, 6.322], [9.089, 3.199, 3.056], [4.423, 0.331, 8.302], [7.008, 4.567, 8.628], [7.748, 7.979, 4.661], [6.178, 4.288, 6.143], [10.457, 2.755, 5.211], [5.145, 0.282, 10.565], [3.697, 1.952, 9.923], [11.065, 3.356, 7.701], [6.512, 10.292, 4.889], [10.032, 7.605, 6.189], [1.436, 3.014, 5.81], [11.011, 1.512, 9.671], [5.24, 6.198, 7.641], [11.02, 8.886, 11.266], [8.11, 1.492, 4.827], [7.041, 3.616, 1.937], [0.496, 0.55, 7.823], [4.324, 10.695, 6.284], [1.609, 6.819, 4.538], [3.511, 8.051, 8.057], [10.2, 0.855, 3.338], [3.685, 4.907, 0.672], [9.814, 10.387, 1.562], [7.082, 9.428, 2.486], [3.248, 7.43, 2.951], [1.474, 0.01, 5.479], [1.4, 3.215, 9.489], [8.099, 6.637, 1.336], [4.549, 9.604, 11.05], [6.331, 10.668, 0.598], [4.47, 8.549, 4.618], [10.127, 5.524, 0.792], [5.273, 4.964, 2.78], [2.591, 5.179, 3.091], [10.602, 3.99, 10.272], [1.779, 9.84, 7.373], [0.187, 10.375, 3.256], [9.128, 10.146, 4.066], [1.11, 7.332, 7.091], [3.189, 9.798, 3.076], [3.533, 4.621, 9.679], [8.982, 3.177, 0.684], [8.42, 9.081, 7.016], [7.72, 6.33, 6.743], [4.208, 0.995, 3.675], [8.421, 8.653, 0.109], [3.823, 2.923, 2.305], [4.049, 3.569, 5.211], [0.14, 10.855, 9.804], [5.797, 8.592, 6.804], [6.787, 0.189, 2.637], [1.328, 8.438, 9.502], [11.546, 5.157, 5.876], [3.322, 3.037, 7.628], [10.478, 8.826, 8.656], [10.932, 10.193, 6.452], [5.867, 8.137, 9.339], [6.085, 3.184, 4.094], [8.241, 5.053, 10.551]], "Si": [[9.87, 8.965, 0.802], [10.242, 10.839, 3.075], [9.488, 4.415, 11.345], [4.311, 5.378, 10.854], [8.376, 7.664, 6.135], [10.071, 8.993, 7.105], [0.786, 10.94, 6.751], [1.238, 6.166, 5.978], [11.491, 3.545, 6.145], [5.078, 7.76, 7.984], [9.453, 2.052, 4.151], [5.181, 8.133, 10.819], [6.556, 5.344, 7.298], [2.973, 3.197, 9.194], [5.225, 9.534, 5.643], [11.537, 9.252, 9.808], [11.396, 3.035, 9.25], [7.681, 9.456, 3.994], [2.82, 3.72, 6.271], [1.951, 8.375, 8.007], [3.791, 4.52, 2.214]], "Zr": [[1.932, 11.225, 3.613], [6.229, 0.977, 4.396]]}}, "structure_relaxed_by_dft": {"cubic_cell_side_angstrom": 11.629, "positions_angstrom": {"B": [[6.765, 10.735, 1.919], [2.539, 6.506, 3.573], [7.551, 7.739, 0.617], [5.418, 3.705, 5.308], [3.641, 8.658, 3.555], [4.805, 0.251, 6.994], [9.491, 6.641, 1.318], [8.473, 3.293, 1.965], [5.274, 10.784, 11.374], [7.066, 4.918, 10.026], [3.583, 1.737, 2.875], [6.274, 3.945, 3.037], [11.603, 0.433, 9.039], [4.361, 0.812, 9.566]], "O": [[4.052, 7.007, 10.788], [6.227, 7.729, 0.356], [2.326, 1.23, 2.626], [2.612, 5.32, 6.434], [10.166, 7.771, 1.728], [5.932, 5.109, 10.752], [5.665, 1.067, 6.356], [9.213, 3.159, 3.092], [4.378, 0.372, 8.279], [7.058, 4.64, 8.676], [7.738, 7.987, 4.633], [6.106, 4.344, 6.256], [10.623, 2.729, 5.218], [5.091, 0.195, 10.534], [3.608, 1.884, 9.971], [11.071, 3.415, 7.729], [6.538, 10.313, 4.899], [10.037, 7.607, 6.156], [1.495, 3.002, 5.97], [11.064, 1.525, 9.642], [5.273, 6.298, 7.782], [10.967, 8.975, 11.233], [8.26, 1.481, 4.908], [7.136, 3.624, 2.05], [0.437, 0.541, 7.751], [4.326, 10.769, 6.266], [1.654, 6.872, 4.559], [3.495, 8.139, 8.085], [10.296, 0.8, 3.377], [3.839, 5.037, 0.798], [9.771, 10.462, 1.511], [7.041, 9.461, 2.467], [3.289, 7.469, 2.966], [1.419, 11.58, 5.409], [1.386, 3.245, 9.456], [8.105, 6.688, 1.32], [4.5, 9.64, 11.265], [6.255, 10.875, 0.677], [4.493, 8.6, 4.637], [10.141, 5.576, 0.772], [5.374, 4.966, 2.938], [2.707, 5.198, 3.205], [10.644, 3.982, 10.334], [1.73, 9.871, 7.346], [0.109, 10.31, 3.159], [9.13, 10.14, 4.026], [1.133, 7.33, 7.115], [3.173, 9.841, 3.125], [3.521, 4.575, 9.898], [9.051, 3.197, 0.728], [8.428, 9.109, 6.97], [7.699, 6.375, 6.742], [4.492, 1.042, 3.614], [8.379, 8.713, 0.087], [3.888, 2.959, 2.329], [4.087, 3.477, 5.263], [0.067, 10.898, 9.728], [5.787, 8.671, 6.848], [7.038, 0.174, 2.701], [1.282, 8.501, 9.507], [0.045, 5.155, 5.876], [3.436, 3.155, 7.735], [10.494, 8.828, 8.613], [10.94, 10.201, 6.407], [5.806, 8.324, 9.417], [6.205, 3.192, 4.225], [8.275, 5.031, 10.623]], "Si": [[9.842, 9.041, 0.741], [10.226, 10.848, 3.037], [9.533, 4.42, 11.411], [4.356, 5.421, 10.965], [8.379, 7.681, 6.104], [10.078, 9.003, 7.066], [0.734, 10.96, 6.706], [1.299, 6.181, 5.987], [11.592, 3.551, 6.195], [5.07, 7.871, 8.053], [9.586, 2.026, 4.192], [5.139, 8.199, 10.903], [6.551, 5.412, 7.365], [2.977, 3.203, 9.282], [5.233, 9.594, 5.661], [11.522, 9.298, 9.778], [11.428, 3.064, 9.27], [7.67, 9.468, 3.969], [2.892, 3.732, 6.345], [1.928, 8.422, 8.018], [3.909, 4.555, 2.313]], "Zr": [[1.823, 11.203, 3.536], [6.382, 0.959, 4.448]]}}, "run_times": ["melt and quench on the learned potential PET-MAD-S 1.6 (with VASP's single points, to correct its pressure), 6 runs (96 to 104 atoms): 6,423 to 8,029 s each on 4 vCPUs (AMD EPYC).", "r²SCAN+rVV10 relaxation in VASP, 6 runs (96 to 104 atoms): 224 to 1,095 s each on 16 vCPUs (AMD EPYC, Intel Xeon).", "r²SCAN response to a field in VASP, 4 runs (96 to 104 atoms): 953 to 1,953 s each on 16 vCPUs (AMD EPYC, Intel Xeon).", "r²SCAN response to a field in VASP (again, by damped steps, as the Born charges had missed their sum rule), 4 runs (96 to 104 atoms): 841 to 2,692 s each on 16 vCPUs (AMD EPYC, Intel Xeon).", "r²SCAN+rVV10 force constants in VASP, 4 runs (96 to 104 atoms): 368 to 4,796 s each on 16 vCPUs (AMD EPYC, Intel Xeon).", "r²SCAN+rVV10 elastic constants in VASP, 6 runs (96 to 104 atoms): 747 to 1,231 s each on 16 vCPUs (AMD EPYC).", "HSE06 levels in VASP, 4 runs (96 to 104 atoms): 94 to 221 s each on 16 vCPUs (AMD EPYC, Intel Xeon).", "r²SCAN optical spectrum in VASP, 4 runs (96 to 104 atoms): 327 to 722 s each on 16 vCPUs (AMD EPYC, Intel Xeon)."]}